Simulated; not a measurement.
{"formula": "Ca2MgBi2", "space_group": "Cmc2_1", "property": "spontaneous polarisation and its reversal", "method": {"name": "r²SCAN+rVV10, with a search for a non-polar structure from which the Berry phase could be followed, at 0 K", "program": "The DFT code, with our own scripts for that search", "known_error": "In our tests on eight crystals a second program repeated the reference's energy within about 4 meV per atom, but those references all had sound paths to their crystals, and lay less than 200 meV per atom above them."}, "notes": ["The reference was relaxed with its symmetry held, and is given with its own axes, origin and order of sites.", "The search went on to far references, which take a large shear, or a shift of over 1.2 Å for some atom or 0.56 Å as a root mean square.", "References were sought only in the crystal's primitive cell. An antipolar order that needs a larger cell wasn't tried, and could lie far lower, even below the crystal.", "The values leave out spin–orbit coupling.", "The remaining notes are on the crystal's structure and ground state.", "The ground state's two gaps alone don't show whether spin–orbit coupling has inverted the bands.", "Without spin–orbit coupling, the gap in r²SCAN+rVV10 of a compound of Pb, Bi or Po can be far wider than the real one, as it is in PbTe and Bi₂Te₃.", "With spin–orbit coupling a gap in r²SCAN+rVV10 is usually too narrow, unless the bands are inverted, so it needn't be nearer the real one than the gap without."], "structure": {"cell": {"a": 4.726, "b": 17.624, "c": 7.444}, "sites": [["Ca", "4a", 0, 0.023, 0], ["Ca", "4a", 0, 0.1982, 0.3198], ["Mg", "4a", 0, 0.401, 0.1697], ["Bi", "4a", 0, 0.178, 0.7752], ["Bi", "4a", 0, 0.433, 0.7798]], "relaxed_in": "r²SCAN+rVV10", "starting_structure": "a calculated one from the Open Quantum Materials Database"}, "values": {"spontaneous_polarisation_μC_per_cm2": null, "switching_barrier_upper_bound_meV_per_atom": null, "polar_well_depth_upper_bound_meV_per_atom": 33.8, "ideal_switching_field_upper_bound_MV_per_cm": null, "reference_energy_above_the_crystal_meV_per_atom": 33.8, "reference_structure": {"space_group": "Cmcm", "cell": {"a": 4.869, "b": 17.628, "c": 6.993}, "sites": [["Ca", "4a", 0, 0, 0], ["Ca", "4c", 0, 0.1983, 0.25], ["Mg", "4c", 0, 0.4049, 0.25], ["Bi", "4c", 0, 0.5722, 0.25], ["Bi", "4c", 0, 0.8241, 0.25]]}}, "ground_state": {"method": "r²SCAN+rVV10", "program": "dft", "energy_above_hull_meV_per_atom": 0, "magnetic_order": "none"}, "notes_on_the_results": {"notes": ["No polarisation or barrier is given. The reference is a non-polar structure halfway to the reversed crystal, but it has no gap, or one under 0.15 eV, in r²SCAN+rVV10 (whose gaps are usually too narrow). Each atom is taken straight to a nearby place of its kind in the reversed copy, so routes on which a group turns far, and most on which layers slide, aren't tried.", "A far one, in space group P4/mbm, lies 208 meV per atom above the crystal. It gives no polarisation, since it has no gap, or one under 0.15 eV, in r²SCAN+rVV10 (whose gaps are usually too narrow).", "A far one, in space group Cmcm, lies 406 meV per atom above the crystal. It gives no polarisation, since it has no gap, or one under 0.15 eV, in r²SCAN+rVV10 (whose gaps are usually too narrow)."]}, "run_times": {"this_property": ["r²SCAN+rVV10 relaxation, 8 runs (10 atoms): from 10 s (160 k-points, 3 steps) to 24 s (72 k-points, 11 steps) on 16 vCPUs (AMD EPYC), summing to 2.2 min.", "r²SCAN+rVV10 single point (10 atoms, 320 k-points): 9 s on 16 vCPUs (AMD EPYC).", "The learned potential PET-OMat, screening of polarisation-switching paths (10 atoms, 2 paths): 14 s on 4 vCPUs (AMD EPYC).", "Together these used 38 vCPU-minutes."]}}